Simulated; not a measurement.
{"fragment": "Cu", "formula": "Cu", "covered_by": "H*, 28 in the cell, or 19.2 a nm²", "face": "θ-CuAl₂(001)", "about": "Part of a network of reactions for the thermal atomic layer deposition of CuAl2 on itself. The slab was cut from the crystal at rev-vdW-DF2's lattice (a = 6.044, c = 4.870 Å), and is 7.1 Å thick, with its lowest 55% of atoms held and Al outermost. In rev-vdW-DF2 it had the lowest surface energy of 29 endings of 9 low-index faces that aren't polar, each in its smallest cell, at chemical potentials midway between those of the film's equilibria with its two neighbouring solids. In rev-vdW-DF2's tests of this slab with Cl, CO and an adatom, a finer k-mesh than the energies' moved an energy of adsorption by up to 0.07 eV (5.8%), a wider cell (where the site was the same) by 0.02 eV (1.8%), and more held layers by 0.10 eV (8.0%), where the percentages are of those energies' mean size. The film is taken to be this form of the crystal, though it may grow in another, or be amorphous.", "method": "Plane-wave PAW DFT in our DFT code. rev-vdW-DF2 made the structures and vibrations, from starts that learned potentials proposed, and r²SCAN+rVV10, optB88-vdW and RPBE are single points on those structures. optB88-vdW is close kin to rev-vdW-DF2, so their agreement shows little. RPBE has no dispersion, so it binds large fragments too weakly, to the slab and to each other. A star marks what is adsorbed. Energies are electronic, with no zero-point energy unless they say so. PET-MAD ran with D3 dispersion. The slab is Al64Cu24, with its lowest 48 atoms held, in a cell of 1.46 nm² by 22.5 Å, with a dipole correction. Its k-mesh is 3×3 for structures and 3×3 for energies, which are extrapolated from a Gaussian smearing of 0.2 eV. Each energy had a search for lower electronic states. rev-vdW-DF2's also tested for a magnet, and the other methods have spin only where it found one. In a bond or a structure the slab's atoms are marked (s) and the layer's (l), and z is from the slab's highest atom under the layer alone. Atoms count as bonded within 1.22 times the sum of their covalent radii plus 0.1 Å, and hollows of different stacking aren't told apart. Wavenumbers are with the slab held still, so by the reduced mass the stretch of a bond to one of its atoms is too low, by up to about half where that atom is much the lighter. The layer is held still too, so the stretch of a heavy atom's bond to one of its light atoms can be several times too low. The layer's copies are spectators, and whatever the equation names is added to them. Every structure has that same count, which stay whole on the slab but are arranged anew, and its energy is taken against the layer alone, as its own search arranged it, which needn't be the lowest way. What is added can squeeze the spectators into the rest of a small cell, which can cost more than on a wide face at this coverage. Only a metal atom that is added, bare or in a complex, may bond to spectators, and not if one of its ligands is their like. Any other bond to one counts as another species, and so as another step. Whether such a layer would form, or last at a process's temperature, isn't tested here.", "the_layer_alone_in_rev-vdW-DF2": {"copies_by_their_bonds": {"H to 1 Al": 16, "H to 2 Al": 12}, "copies_under_a_slab_atom": 4}, "known_errors": ["Against 9 binding energies of H, O and small molecules on Ru, Rh and Ir, derived from measurements, the mean absolute error was 0.33 eV (29% of the mean size) in rev-vdW-DF2, 0.49 (43%) in r²SCAN+rVV10, 0.33 (29%) in optB88-vdW and 0.29 (25%) in RPBE. In rev-vdW-DF2, all of them were too strong. RPBE's error is mostly that of NH₃ and two alkanes, which it binds too weakly or not at all. In rev-vdW-DF2, 7 differences between them of over 0.2 eV (0.61 on average) were 25% off, and 100% had the right sign. So rev-vdW-DF2 missed our pass mark (0.2 eV and 25%, with differences under 50% off and 85% right in sign). Trends between faces are barely tested. No measured case had a halogen, a precursor or a large ligand, or was on Mo or a compound.", "That check is of clean faces. Among spectators only two values were checked, water's binding among O on Ru and CO's barrier to burning among O on Rh (with 0.44 of a layer, against the measured 0.5), and the mean absolute error was 0.18 eV (20% of the mean size) in rev-vdW-DF2, 0.33 (37%) in r²SCAN+rVV10, 0.18 (21%) in optB88-vdW and 0.27 (30%) in RPBE. These are too few for a pass.", "A lower arrangement may exist. A fragment that is no step's reactant has seldom had such a start.", "Of 161 random states and tops on covered faces, a search twice as long from another seed found one lower by over 0.1 eV for 29 (18%), by 1.12 eV at most, and only a higher one for 25. It found one for 1 of the 2 that had none.", "In 14 random cases with no spin in the narrower cells, VASP's r²SCAN+rVV10 gave the saddles' heights over their two ends within 0.008 eV of this program's on average (1.0% of their mean size), and 0.04 eV at worst."], "search": "The learned potential PET-MAD relaxed 120 starts, and then 64 changes to the lowest. Some were set aside, as one of the slab's atoms left its site (21 starts); two spectators came within bonding distance (1 start). Another learned potential relaxed the lowest again. DFT relaxed 4 of the proposed structures.", "reaction": "Cu(solid) → Cu*", "its_energy_eV": {"covered": {"rev-vdW-DF2": -0.2, "r²SCAN+rVV10": -0.47, "optB88-vdW": -0.09, "RPBE": -0.24, "range": "0.38 eV, 152% of their mean size (0.38 eV without RPBE)", "signs": "agree"}, "clean": {"rev-vdW-DF2": 0.4, "r²SCAN+rVV10": 0.4, "optB88-vdW": 0.36, "RPBE": 0.32}}, "rise_from_the_clean_face_eV": {"rev-vdW-DF2": -0.6, "r²SCAN+rVV10": -0.87, "optB88-vdW": -0.45, "RPBE": -0.56, "range": "0.42 eV, 68% of their mean size (0.42 eV without RPBE)", "signs": "agree"}, "in_rev-vdW-DF2": {"bonded": "Cu to 4 Al and 1 Cu; Cu to a spectator's H (×3)", "bonded_on_the_clean_face": "Cu to 4 Al and 2 Cu", "bonds_to_the_slab_Å": {"Cu1–Al(s)": [2.47, 2.49, 2.5, 2.68], "Cu1–Cu(s)": [2.52]}, "bader_charge_e": -0.09, "work_function_eV": {"the_layer_alone": 5.97, "with_it": 5.63}, "wavenumbers_cm-1": "159 163 221", "to_the_nearest_spectators_Å": ["Cu1–H(l) 1.66", "Cu1–H(l) 1.67", "Cu1–H(l) 1.71"], "structure_Å": "Cu1 0.00 0.00 1.04; Cu(s) -0.08 0.02 -1.48; Al(s) -1.91 -1.13 -0.11; Al(s) -1.18 1.94 -0.39; Al(s) 1.13 -1.88 -0.16; Al(s) 1.76 1.27 -0.13; H(l) -1.38 -0.79 1.53; H(l) 1.03 1.24 1.47; H(l) 1.13 -1.23 1.40"}, "doubts": ["Some of these results are doubtful; see the notes after them."], "notes_on_the_results": {"doubts": ["Cu* on the clean face moves distant atoms of the slab by up to 0.63 Å, so its energy may include a change of the face itself."]}, "run_times": ["a search for a fragment's layers with the learned potential PET-MAD (123 atoms): 1,637 s on 16 vCPUs (AMD EPYC).", "anneals by molecular dynamics, and relaxations with a learned potential, and not DFT (116 atoms): 111 s on one shared H100.", "relaxations with a learned potential, and not DFT, 2 runs (116 to 117 atoms): 1 s each on one shared H100.", "rev-vdW-DF2 relaxation of a slab in our DFT code, 5 runs (116 atoms): 55 to 245 s each on 16 vCPUs (AMD EPYC, Intel Xeon).", "rev-vdW-DF2 single point on a slab in our DFT code, with a search for lower electronic states, 3 runs (116 to 117 atoms): 59 to 318 s each on 16 vCPUs (AMD EPYC, Intel Xeon).", "a search for a fragment's poses with the learned potential PET-MAD (89 atoms): 110 s on 16 vCPUs (AMD EPYC).", "a search for a fragment's poses among spectators with the learned potential PET-MAD (117 atoms): 720 s on 16 vCPUs (Intel Xeon).", "rev-vdW-DF2 relaxation of a slab in our DFT code, 4 runs (117 atoms): 79 to 99 s each on 32 vCPUs (AMD EPYC).", "r²SCAN+rVV10 single point on a slab in our DFT code, with a search for lower electronic states, 2 runs (116 to 117 atoms): 101 to 235 s each on 16 vCPUs (AMD EPYC, Intel Xeon).", "optB88-vdW single point on a slab in our DFT code, with a search for lower electronic states, 2 runs (116 to 117 atoms): 28 to 63 s each on 16 vCPUs (AMD EPYC, Intel Xeon).", "RPBE single point on a slab in our DFT code, with a search for lower electronic states, 2 runs (116 to 117 atoms): 27 to 94 s each on 16 vCPUs (AMD EPYC, Intel Xeon).", "rev-vdW-DF2 force constants of an adsorbate by finite differences in our DFT code (117 atoms): 121 s on 16 vCPUs (AMD EPYC)."]}